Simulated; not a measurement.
{"formula": "FeSe", "space_group": "P4/nmm", "property": "relaxed structure and ground state", "method": {"name": "BLYP", "program": "dft", "in_general": "The crystal is relaxed with density functional theory in a plane-wave PAW code, using BLYP, a GGA functional, with spin. DFT starts from a learned potential's guess (PET-MAD or PET-OMat) where that lies near the starting structure, and from the starting structure too where the guess goes far. A few collinear magnetic orders are tried wherever a moment survives, and the relaxation keeps the starting symmetry unless such an order lowers it. All this is at 0 K, for perfectly ordered crystals, without zero-point energy, spin–orbit coupling, a Hubbard U or long-range dispersion forces.", "caveats": ["The ground state's runs didn't search the filling of the open d or f shell, so a state of lower energy, perhaps with a gap, may have been missed."]}, "caution": "Some of these results are doubtful; see the notes after them.", "structure": {"origin_choice": 2, "cell": {"a": 3.859, "c": 12.25}, "sites": [["Fe", "2a", 0.75, 0.25, 0], ["Se", "2c", 0.25, 0.25, 0.119]], "relaxed_in": "BLYP", "starting_structure": "a measured one from the Crystallography Open Database", "before_relaxation": {"space_group": "P4/nmm", "origin_choice": 2, "cell": {"a": 3.774, "c": 5.522}, "sites": [["Fe", "2a", 0.75, 0.25, 0], ["Se", "2c", 0.25, 0.25, 0.2653]]}}, "values": {"volume_Å3_per_atom": 45.61, "density_g_per_cm3": 2.45, "formation_energy_eV_per_atom": -0.356, "band_gap_eV": 0.0, "magnetic_order": "antiferromagnetic", "net_spin_moment_μB_per_formula_unit": 0.0, "largest_atomic_spin_moment_μB": 2.31}, "measured": ["The calculation began from the structure of COD 4002152 (Greenfield et al., Chemistry of Materials, 2014, doi:10.1021/cm5041612)."], "notes_on_the_results": {"notes": ["Relaxed FeSe: space group P4/nmm, 4 atoms in the primitive cell, 45.61 Å³ per atom, 2.45 g/cm³", "Neighbours: Fe has 4 Se at 2.42 Å and 4 Fe at 2.73 Å [FeSe₄ tetrahedron]. Se has 4 Fe at 2.42 Å.", "The strongest bonds, judged by their lengths, form layers.", "DFT ends in this structure both from the starting structure and from a learned potential's guess.", "Formation energy: −0.356 eV per atom, from ferromagnetic bcc Fe (space group Im-3m) and trigonal Se (space group P3_121).", "Magnetism: antiferromagnetic, with no net moment. Spins are opposed in 3/4 of the Fe–Fe pairs at 2.73 Å and in half at 3.86 Å. The moments within atomic spheres, whose radii are about 0.4 of each atom's shortest bond and so grow with it, are Fe ±2.31 μB.", "This is the lowest state found from 30 collinear starts. On one structure close to the final one, rougher runs with fewer k-points give the states these energies in meV per Fe, by the share of Fe–Fe pairs that are opposed: this order (3/4 at 2.73 Å and half at 3.86 Å), −258; half at 2.73 Å and all at 3.86 Å, −252; all at 2.73 Å and none at 3.86 Å, −204; half at 2.73 Å and half at 3.86 Å, −158; parallel (0.1 μB on Fe), 0. With each relaxed and with the full k-points, this state lies 151 meV per Fe below the state without moments.", "By our own fit to the orders' energies, the Fe–Fe pairs at 2.73 Å favour opposed spins, yet this order has 1/4 of them parallel. So a non-collinear order, which this search leaves out, is likely to be lower on the undistorted crystal, although this order's distortion can make up for that.", "This order strains the crystal by up to 0.9% and shifts atoms by up to 0.02 Å, which is averaged out in the structure above.", "Band gap (BLYP): none, or under 0.05 eV, as the valence and conduction bands touch or nearly do. They are at most 0.01 eV apart, and the search goes no further. The density of states at the Fermi level, averaged over about 0.1 eV, is 0.12 per eV per atom."], "on_the_method": {"caveats": ["Its layers, chains or molecules are all but unbound in this functional, so its volume probably depends on where the relaxation stopped."]}}, "run_times": {"this_calculation": ["BLYP single point, 40 runs: from 4 s (4 atoms, 196 k-points, cell with vacuum, light settings) to 40 s (16 atoms, 64 k-points, spin-polarised, light settings) on 4 vCPUs, summing to 6.9 min.", "BLYP single point, 3 runs (16 atoms, 100 k-points, cell with vacuum, light settings): from 10 s (spin-polarised) to 10 s on 16 vCPUs (AMD EPYC), summing to 30 s.", "BLYP relaxation, unconverged (4 atoms, 490 k-points, spin-polarised, 30 steps): 1.9 min on 4 vCPUs (AMD EPYC).", "BLYP relaxation, 12 runs (4 atoms): from 3 s (100 k-points, 2 steps) to 81 s (256 k-points, spin-polarised, cell with vacuum, 16 steps) on 4 vCPUs, summing to 5.2 min.", "BLYP relaxation, 9 runs (spin-polarised): from 14 s (16 atoms, 36 k-points, cell with vacuum, 2 steps) to 95 s (16 atoms, 80 k-points, 18 steps) on 16 vCPUs, summing to 5.3 min.", "BLYP single point with band energies, 4 runs (16 atoms, 60 k-points, spin-polarised, cell with vacuum): from 10 s (bands at 6 k-points) to 40 s (bands at 62 k-points) on 16 vCPUs, summing to 1.9 min.", "Together these used 3.0 vCPU-hours."]}}